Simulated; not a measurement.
{"formula": "ZnGeTeO6", "space_group": "P312", "property": "dielectric response", "method": {"name": "r²SCAN perturbation theory, at 0 K", "program": "dft", "known_error": "In our tests against measurements, in r²SCAN, electronic permittivities of main-group and closed-shell compounds were typically 4% too high (65 crystals), and static ones under 20 were 4% off (85, mostly measured at room temperature)."}, "notes": ["The indices and the reflectance, at normal incidence, hold well below the gap and above the vibrations, and the polarisability is by Clausius and Mossotti's relation. A single permittivity is a mean over directions, and the single index and the reflectance follow from the mean electronic permittivity. The principal indices are listed lowest first, and the birefringence is their spread.", "Tensors have x along a and y in the plane of a and b, and a Born tensor is that of the atom at its site's listed position, with a row for each direction of the field.", "The listed frequencies are harmonic, at Γ and transverse, with each degenerate set given once. Stability away from Γ wasn't calculated.", "The static permittivity is for a cell that keeps its shape, so it leaves out any part from a piezoelectric strain.", "The values leave out spin–orbit coupling.", "The remaining notes are on the crystal's structure and ground state.", "The gap in r²SCAN is typically 20 to 30% too narrow, by our tests."], "structure": {"cell": {"a": 4.981, "c": 4.516}, "sites": [["Zn", "1a", 0, 0, 0], ["Ge", "1d", "1/3", "2/3", 0.5], ["Te", "1f", "2/3", "1/3", 0.5], ["O", "6l", 0.0047, 0.3598, 0.7306]], "relaxed_in": "r²SCAN", "starting_structure": "a calculated one, made by putting other elements into a structure from the Materials Project or the Crystallography Open Database and relaxing it with the learned potential PET-OMat"}, "values": {"static_permittivity": 12.7, "electronic_permittivity": 3.9, "ionic_permittivity": 8.8, "refractive_index": 1.97, "principal_refractive_indices": [1.87, 2.025, 2.025], "birefringence": 0.155, "reflectance_below_the_gap": 0.107, "electronic_polarisability_Å3_per_formula_unit": 11.4, "static_permittivity_tensor": [[12.9, 0, 0], [0, 12.9, 0], [0, 0, 12.2]], "electronic_permittivity_tensor": [[4.1, 0, 0], [0, 4.1, 0], [0, 0, 3.5]], "born_charges_e": [{"site": "Zn", "mean": 2.73, "tensor": [[2.6, 0, 0], [0, 2.6, 0], [0, 0, 2.99]]}, {"site": "Ge", "mean": 3.84, "tensor": [[4.44, 0, 0], [0, 4.44, 0], [0, 0, 2.65]]}, {"site": "Te", "mean": 4.86, "tensor": [[5.4, 0, 0], [0, 5.4, 0], [0, 0, 3.8]]}, {"site": "O", "mean": -1.91, "tensor": [[-2.27, -0.27, -0.21], [-0.22, -1.87, 0.39], [-0.31, 0.42, -1.57]]}], "infrared_active_frequencies_cm-1": [138, 143, 151, 298, 312, 343, 365, 492, 539, 541, 625, 639, 691], "permittivity_that_each_adds": [2.34, 2.07, 0.0, 0.0, 0.0, 2.14, 0.02, 0.42, 1.17, 0.35, 0.0, 0.21, 0.08], "other_optical_frequencies_cm-1": [419, 660, 710], "highest_polar_longitudinal_frequency_cm-1": 746}, "ground_state": {"method": "r²SCAN", "program": "dft", "energy_above_hull_meV_per_atom": 9, "magnetic_order": "none"}, "notes_on_the_results": {"notes": ["Of the 8.80 that the ions add to the mean permittivity, 2.34 comes from the vibration at 138 cm⁻¹ (kinetic energy 79% Zn and 14% O), 2.14 from that at 343 cm⁻¹ (82% O and 13% Ge) and 2.07 from that at 143 cm⁻¹ (82% Zn). The polar vibrations' mean frequency, weighted by what each adds and taken over inverse squares, is 187 cm⁻¹.", "The lowest optical vibration's kinetic energy is 79% Zn and 14% O, and the highest one's 100% O."]}, "run_times": {"this_property": ["r²SCAN DFPT Γ-point phonons, permittivity and Born charges with their ground state (9 atoms, 150 k-points, further k-points of its own for the field's response): 21 s on 16 vCPUs (AMD EPYC)."]}}